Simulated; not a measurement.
{"formula": "MoPt14Cu", "space_group": "P4/mmm", "property": "plasma frequency and Fermi velocity", "method": {"name": "r²SCAN", "program": "The DFT code and BoltzTraP2 26.3.1", "known_error": "In our tests on 28 metals, its plasma frequencies missed the measured ones by 13% in the median and were mostly too high, most of all in the magnets Fe and FeSn, at 1.7 and 2.6 times the measured."}, "notes": ["BoltzTraP2 interpolated the bands from 3888 irreducible k-points. The sums over the Fermi surface are at 300 K, without spin–orbit coupling. The plasma frequency is Drude's, unscreened. All electrons are taken to have one mean free path λ, which isn't calculated. Correlations that make electrons heavier are left out."], "structure": {"cell": {"a": 5.533, "c": 7.869}, "sites": [["Mo", "1a", 0, 0, 0], ["Pt", "1b", 0, 0, 0.5], ["Pt", "1d", 0.5, 0.5, 0.5], ["Pt", "2e", 0, 0.5, 0.5], ["Pt", "2f", 0, 0.5, 0], ["Pt", "8r", 0.2492, 0.2492, 0.2421], ["Cu", "1c", 0.5, 0.5, 0]], "relaxed_in": "r²SCAN", "starting_structure": "a calculated one from the Alexandria database"}, "values": {"plasma_frequency_eV": 4.48, "rms_fermi_velocity_1e5_m_per_s": 3.11, "resistivity_times_mean_free_path_1e-16_ohm_m2": 8.87, "lowest_plasma_frequency_eV": 3.52, "highest_plasma_frequency_eV": 4.89, "resistivity_times_mean_free_path_along_best_axis_1e-16_ohm_m2": 7.92, "resistivity_times_mean_free_path_along_worst_axis_1e-16_ohm_m2": 11.7}, "ground_state": {"method": "r²SCAN", "program": "dft", "energy_above_hull_meV_per_atom": 21, "magnetic_order": "none"}, "notes_on_the_results": {"notes": ["The plasma frequency is 4.89 eV in the ab plane and 3.52 along c, with a root mean square of 4.48. On their own k-mesh, these sums have 1.20 states per eV and atom at the Fermi level.", "The resistivity times λ is 7.92 × 10⁻¹⁶ Ω m² in the ab plane and 11.7 along c, with a harmonic mean of 8.87."]}, "run_times": {"this_property": ["r²SCAN single point with band energies, 19 runs (16 atoms, 245 k-points): from 16 s (bands at 40 k-points) to 98 s (bands at 320 k-points) on 16 vCPUs (Intel Xeon), summing to 16 min.", "BoltzTraP2, band interpolation and Boltzmann transport, 5 runs (16 atoms, 19 bands): from 4 s (40 irreducible k-points) to 24 s (1,443 irreducible k-points) on 4 vCPUs (AMD EPYC), summing to 55 s.", "BoltzTraP2, band interpolation and Boltzmann transport (16 atoms, 19 bands, 3,888 irreducible k-points): 87 s on 32 vCPUs (AMD EPYC).", "Together these used 5.0 vCPU-hours."]}}